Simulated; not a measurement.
{"title": "On fluorinated wurtzite ZnO(10-10), with 11.9 F per nm², one Zn atom takes 2 CH₃ in exchange for the surface's halide", "sort": "ligand exchange", "process": "A model of a step in thermal atomic layer etching. Materials and reagents are varied systematically, so this pair needn't be a known or workable etch.", "surface": "fluorinated wurtzite ZnO(10-10), with 11.9 F per nm². The reacting atom is one of the top Zn atoms, chosen for its bonds to F. It starts with 4 F and 1 O as neighbours, of which no F is terminal.", "notation": "Each energy is that of its equation's right side less the left, so it's negative where energy is released. What isn't in square brackets is a gas.", "series": [{"series": "On fluorides and fluorinated surfaces, a metal atom takes 2 CH₃ in exchange for the surface's halide", "what_changes": "the surface", "here": "fluorinated wurtzite ZnO(10-10), with 11.9 F per nm²"}, {"series": "On fluorinated wurtzite ZnO(10-10), with 11.9 F per nm², one Zn atom takes 2 of an anionic ligand in exchange for the surface's halide", "what_changes": "the ligand", "here": "CH₃"}, {"series": "On fluorinated wurtzite ZnO(10-10), with 11.9 F per nm², one Zn atom takes one CH₃ after another", "what_changes": "their number", "here": 2}, {"series": "On fluorides and fluorinated surfaces, a metal atom takes as many CH₃ as its valence", "what_changes": "the surface", "here": "fluorinated wurtzite ZnO(10-10), with 11.9 F per nm²"}], "method": {"slab": "The slab was cut from the bulk crystal, with 4 bilayers, of which the lowest 2 are held. Some of the top layer's O were each exchanged for two F, at places that were sought with the learned potential PET-MAD and ranked in r²SCAN+rVV10. That layer is an oxyfluoride, with about a quarter of the F below the surface. Its back has the same ending, which is held too. For this record DFT relaxed all but the 72 held atoms of the slab's 144 (Zn₆₄O₄₈F₃₂), in a periodic cell of 12.23 by 12.23 Å at 116° (1.34 nm²) that is 32.5 Å high.", "dft": "Plane-wave PAW DFT in our DFT code, with a cutoff of 570 eV (around which the plane waves fade out), the Γ point alone, Gaussian smearing of 0.02 eV and a dipole correction. Each gas is one molecule in a box, at the same cutoff. Structures were converged on r²SCAN+rVV10's own forces, to 0.03 eV/Å unless a doubt says otherwise, by our optimiser, in which a learned potential only chooses the next point. Each energy is then a single point with a search for lower electronic states, magnetic ones included. The values in HSE06-D3(BJ), rev-vdW-DF2, RPBE and ωB97M-V are such single points on r²SCAN+rVV10's structures, and not those methods' own minima or saddles. RPBE has no dispersion term, so can put a state that dispersion binds, as it does a large adsorbed molecule, far too high.", "search": "Each changed surface was searched with the potential PET-MAD-S 1.6, learned from r²SCAN without spin, with D3(BJ) added, in 192 to 624 relaxations from random starts, short hot dynamics, ligands placed anew and hops of anions. Only forms in which every ligand is whole and bonded to the reacting atom, and no other metal atom has moved by over 1.6 Å, were counted. Those counts include a deeper search, from new starts and with more moves of anions, for the surface with 2 CH₃ on its Zn atom and 2 F fewer and the surface without its Zn atom and 2 F. For the surface with 1 CH₃ on its Zn atom and 1 F fewer, DFT also relaxed a form that was found from another start. For the surface with 2 CH₃ on its Zn atom and 2 F fewer, DFT also relaxed a form that was found from another start. The vacancy was also searched without the limit on moves, which gained 0.1 eV at most. More starts were then made from these states' forms and their relatives' (with other ligands, or more or fewer, on this slab or a like one), and most were first relaxed and ranked with a second learned potential. Such a start led DFT to the given form of [the surface with 2 CH₃ on its Zn atom and 2 F fewer]. This record's counts and times leave out that ranking, and the starts that weren't kept. Molecules' shapes and spins were searched with the learned potential OrbMol-v2. DFT relaxed the lowest one or few of each, and its own lowest is given. A lower form may exist."}, "known_errors": ["This sort missed our check against the temperatures at which chlorosilanes and TiCl₄ begin to etch fluoride powders, which tests only an order. Over 17 cases, the energy of an atom's whole removal from one flat face in r²SCAN+rVV10 put 28 of 38 like pairs (74%) in the measured order, where the mark was 75% and chance gives 50%. Those cases rest on seven slabs, and no other ligand or sort of surface was tested.", "A search with twice the effort and another seed led DFT to a form of one of the changed surfaces over 0.1 eV lower in 11 of 46 repeated cases (by up to 1.33 eV). Those repeats were made without any deeper search. On halides, slabs with 1.5 to 2.1 times the atoms changed 12 cases' energies by 0.076 eV on average (2.1% of their mean size), and by at most 0.22. VASP, on the same structures and where it found the same total moments, changed 26 cases' energies by 0.035 eV on average (1.3% of their mean size), and by at most 0.18. A finer k-mesh changed 24 cases' energies by 0.007 eV on average (0.2% of their mean size), and by at most 0.08.", "With two or more ligands on the atom, one search alone can miss a far lower form. ", "Molecules and crystals passed our check of the changes between like cases, against measured or tabulated enthalpies, which include the vibrations that these energies lack. r²SCAN+rVV10's mean errors, with their shares of the enthalpies' mean size, were 0.17 eV (5%) for 19 sublimations of halides, 0.10 eV (9%) for 13 gaseous dimers and adducts, 0.31 eV (33%) for 9 gas reactions that each exchange two to four F for Cl (half of it from InF₃ alone) and 0.33 eV (35%) for 4 reactions that form gaseous acetylacetonates. In the first two groups its values mostly lie above the enthalpies. On r²SCAN+rVV10's structures the four shares were 4, 8, 50 and 52% in HSE06-D3(BJ); 11, 10, 39 and 46% in rev-vdW-DF2; 43, 42, 41 and 53% in RPBE; 4, 5, 35 and 24% in ωB97M-V.", "Energies are electronic ones, extrapolated to no smearing, with no zero-point, thermal or entropy terms and no spin–orbit coupling. They hold for this slab and coverage, and the slab's size wasn't varied for this case.", "These are differences between minima. No barrier was calculated, nor any decomposition of the ligands, and each gas is the one written molecule, though some would condense or form larger ones."], "values": [{"quantity": "energy to take up the last ligand from its acid", "definition": "[the surface with 1 CH₃ on its Zn atom and 1 F fewer] + CH₄ → [the surface with 2 CH₃ on its Zn atom and 2 F fewer] + HF", "eV": {"r²SCAN+rVV10": 1.78, "HSE06-D3(BJ)": 1.58, "rev-vdW-DF2": 1.71, "RPBE": 1.74}, "agreement": "The 3 methods with dispersion agree on the sign, and span 0.20 eV, or 11% of r²SCAN+rVV10's value. RPBE, without dispersion, has the same sign as r²SCAN+rVV10."}, {"quantity": "energy for the atom to leave with its ligands", "definition": "[the surface with 2 CH₃ on its Zn atom and 2 F fewer] → [the surface without its Zn atom and 2 F] + Zn(CH₃)₂", "eV": {"r²SCAN+rVV10": 1.5, "HSE06-D3(BJ)": 1.39, "rev-vdW-DF2": 1.06, "RPBE": 0.25, "ωB97M-V": 1.36}, "agreement": "The 4 methods with dispersion agree on the sign, and span 0.44 eV, or 29% of r²SCAN+rVV10's value. RPBE, without dispersion, has the same sign as r²SCAN+rVV10."}, {"quantity": "energy for the atom to leave as its plain halide", "definition": "[the starting surface] → [the surface without its Zn atom and 2 F] + ZnF₂", "eV": {"r²SCAN+rVV10": 2.76, "HSE06-D3(BJ)": 2.6, "rev-vdW-DF2": 2.21, "RPBE": 1.41, "ωB97M-V": 2.68}, "agreement": "The 4 methods with dispersion agree on the sign, and span 0.55 eV, or 20% of r²SCAN+rVV10's value. RPBE, without dispersion, has the same sign as r²SCAN+rVV10."}, {"quantity": "energy of the whole removal from this site", "definition": "[the starting surface] + 2 CH₄ → [the surface without its Zn atom and 2 F] + Zn(CH₃)₂ + 2 HF", "eV": {"r²SCAN+rVV10": 4.56, "HSE06-D3(BJ)": 4.21, "rev-vdW-DF2": 3.9, "RPBE": 3.1, "ωB97M-V": 4.38}, "agreement": "The 4 methods with dispersion agree on the sign, and span 0.66 eV, or 14% of r²SCAN+rVV10's value. RPBE, without dispersion, has the same sign as r²SCAN+rVV10."}, {"quantity": "energy to take up the last ligand from another reagent", "definition": "[the surface with 1 CH₃ on its Zn atom and 1 F fewer] + Al(CH₃)₃ → [the surface with 2 CH₃ on its Zn atom and 2 F fewer] + AlF(CH₃)₂", "eV": {"r²SCAN+rVV10": -0.39, "HSE06-D3(BJ)": -0.46, "rev-vdW-DF2": -0.39, "RPBE": -0.32}, "agreement": "The 3 methods with dispersion agree on the sign, and span 0.07 eV, or 18% of r²SCAN+rVV10's value. RPBE, without dispersion, has the same sign as r²SCAN+rVV10."}, {"quantity": "energy of the whole removal from this site by that reagent", "definition": "[the starting surface] + 2 Al(CH₃)₃ → [the surface without its Zn atom and 2 F] + Zn(CH₃)₂ + 2 AlF(CH₃)₂", "eV": {"r²SCAN+rVV10": 0.22, "HSE06-D3(BJ)": 0.14, "rev-vdW-DF2": -0.31, "RPBE": -1.02, "ωB97M-V": 0.15}, "agreement": "The 4 methods with dispersion disagree on the sign, and span 0.53 eV, at least twice the size of r²SCAN+rVV10's value. RPBE, without dispersion, has the opposite sign to r²SCAN+rVV10."}], "notes": ["With 1 CH₃, 1 of the surface's own O has changed site. That state's energy includes this, on which the methods can differ much.", "With 1 CH₃, the Zn atom has moved 4.5 Å from its site, and is already partly removed.", "In the search for the surface with 2 CH₃ on its Zn atom and 2 F fewer, the learned potential met a form 0.55 eV below the given one, in which a ligand broke up or bonded to another atom than a metal's, and which DFT didn't calculate. That form was passed over, so the state may be metastable.", "With 2 CH₃, 1 of the surface's own O has changed site. That state's energy includes this, on which the methods can differ much.", "With 2 CH₃, the Zn atom has moved 4.3 Å from its site, and is already partly removed.", "Around the vacancy, 1 of the surface's own O has changed site. That state's energy includes this, on which the methods can differ much."], "states": {"about": "All of these are r²SCAN+rVV10's, unless a key names another method. An atom's number is its place in the cell, and a bonded neighbour is any atom within about 1.3 times the sum of the covalent radii. A slab's gap and edges are those of the whole thin slab at its k-points, surface states and underside included, so they aren't the material's own. Where a molecule has no bound empty level, its LUMO is a state of its box. The dipole is the whole cell's, and is positive where its positive end is on top. Numbers differ from state to state. Positions are those of the reacting atom, its ligands and their bonded neighbours, or of the atoms around a vacancy, with the vacuum along +z.", "each": [{"state": "the starting surface", "formula": "Zn₆₄O₄₈F₃₂", "bonded_neighbours_Å": {"Zn131": "F139 1.92, F144 1.94, F122 2.08, F107 2.23, O117 2.01"}, "bonds_that_tie_it_to_the_surface_Å": {"Zn131": [1.92, 1.94, 2.01, 2.08, 2.23]}, "bader_charges_e": {"Zn131": 1.46}, "gap_eV": {"r²SCAN+rVV10": 1.79, "HSE06-D3(BJ)": 3.08}, "band_edges_from_the_vacuum_eV": {"r²SCAN+rVV10": {"highest_filled": -7.93, "lowest_empty": -6.14}, "HSE06-D3(BJ)": {"highest_filled": -8.88, "lowest_empty": -5.8}}, "dipole_e_Å": -0.04, "positions_Å": "F107 -1.09 4.79 15.83; O117 0.61 7.13 16.27; F122 1.87 4.48 16.88; Zn131 0.19 5.58 17.47; F139 -0.90 4.21 18.26; F144 0.99 6.71 18.82"}, {"state": "the surface with 1 CH₃ on its Zn atom and 1 F fewer", "formula": "Zn₆₄CH₃O₄₈F₃₁", "other_starts_relaxed_by_dft_lie_higher_by_eV": [0.18, 0.36, 0.36, 0.49], "bonded_neighbours_Å": {"Zn131": "C144 1.92, F139 1.96, F140 2.23, O127 2.09"}, "bonds_that_tie_it_to_the_surface_Å": {"Zn131": [1.96, 2.09, 2.23]}, "ligands'_bonds_to_metal_atoms_Å": ["CH₃: C144–Zn131 1.92"], "rise_from_its_starting_place_Å": 1.66, "bader_charges_e": {"Zn131": 1.08, "C144": -0.33, "sum over the ligands": -0.3}, "gap_eV": {"r²SCAN+rVV10": 1.19, "HSE06-D3(BJ)": 2.0}, "dipole_e_Å": 0.09}, {"state": "the surface with 2 CH₃ on its Zn atom and 2 F fewer", "formula": "Zn₆₄C₂H₆O₄₈F₃₀", "other_starts_relaxed_by_dft_lie_higher_by_eV": [0.05, 0.18, 0.34, 0.34, 0.54, 0.54, 0.79], "bonded_neighbours_Å": {"Zn130": "F137 1.96, C147 2.05, C143 2.10, O125 2.10"}, "bonds_that_tie_it_to_the_surface_Å": {"Zn130": [1.96, 2.1]}, "ligands'_bonds_to_metal_atoms_Å": ["CH₃: C143–Zn130 2.10, C143–Zn132 2.10", "CH₃: C147–Zn130 2.05, C147–Zn133 2.20"], "rise_from_its_starting_place_Å": 1.5, "bader_charges_e": {"Zn130": 1.12, "C143": -0.49, "C147": -0.49, "sum over the ligands": -0.76}, "gap_eV": {"r²SCAN+rVV10": 1.8, "HSE06-D3(BJ)": 3.09}, "band_edges_from_the_vacuum_eV": {"r²SCAN+rVV10": {"highest_filled": -6.94, "lowest_empty": -5.14}, "HSE06-D3(BJ)": {"highest_filled": -7.89, "lowest_empty": -4.8}}, "dipole_e_Å": 0.69, "positions_Å": "O125 -0.57 9.98 17.22; Zn130 0.54 9.61 18.97; Zn132 2.05 8.32 17.33; Zn133 -1.71 10.75 18.65; F137 2.19 10.64 18.75; C143 1.07 7.57 19.03; H144 1.63 6.69 18.70; H145 1.41 7.70 20.07; H146 0.02 7.25 19.04; C147 -0.60 10.34 20.50; H148 0.29 10.74 21.00; H149 -1.33 11.15 20.69; H150 -0.97 9.48 21.05"}, {"state": "CH₄", "formula": "CH₄", "bonded_neighbours_Å": {"H1": "C2 1.09"}, "bader_charges_e": {"H1": -0.01, "C2": 0.02}}, {"state": "HF", "formula": "HF", "bonded_neighbours_Å": {"H1": "F2 0.92"}, "bader_charges_e": {"H1": 0.72, "F2": -0.72}}, {"state": "the surface without its Zn atom and 2 F", "formula": "Zn₆₃O₄₈F₃₀", "other_starts_relaxed_by_dft_lie_higher_by_eV": [0.12, 0.54, 0.57], "bonded_neighbours_Å": {"F141": "Zn113 2.04, Zn101 2.05, Zn132 2.16", "F122": "Zn110 1.92, Zn115 1.98", "Zn113": "O126 1.84, O97 1.94, F124 1.99, F141 2.04", "Zn112": "O127 1.84, O95 1.94, F124 1.99, F106 2.04", "Zn101": "O99 1.93, O79 1.94, O76 1.96, F141 2.05", "Zn135": "O128 1.86, O120 1.96, F139 1.93, F106 2.23", "Zn91": "O78 1.94, O96 1.94, O76 1.95, F106 2.04", "O117": "Zn90 1.93, Zn109 1.94, Zn132 1.97, Zn130 2.05"}, "gap_eV": {"r²SCAN+rVV10": 1.8, "HSE06-D3(BJ)": 3.09}, "dipole_e_Å": 0.03, "positions_Å": "Zn91 -0.54 4.08 14.19; Zn101 1.22 6.85 14.25; Zn112 -2.98 5.39 16.13; Zn113 -1.09 8.41 16.19; O117 2.30 10.07 16.04; F122 2.46 4.15 17.10; Zn135 -1.55 2.36 17.23; F141 0.70 7.43 16.14"}, {"state": "Zn(CH₃)₂", "formula": "ZnC₂H₆", "bonded_neighbours_Å": {"Zn1": "C2 1.91, C6 1.91"}, "bader_charges_e": {"Zn1": 0.8, "C2": -0.37, "C6": -0.37}, "homo_lumo_gap_eV": {"r²SCAN+rVV10": 5.96, "HSE06-D3(BJ)": 6.22}, "positions_Å": "Zn1 8.98 8.11 7.89; C2 10.81 7.90 8.39; H3 11.04 8.45 9.31; H4 11.06 6.85 8.56; H5 11.48 8.27 7.61; C6 7.14 8.33 7.39; H7 6.75 7.42 6.91; H8 6.52 8.53 8.26; H9 7.02 9.15 6.69"}, {"state": "ZnF₂", "formula": "ZnF₂", "bonded_neighbours_Å": {"Zn1": "F3 1.71, F2 1.71"}, "bader_charges_e": {"Zn1": 1.36, "F3": -0.68}}, {"state": "Al(CH₃)₃", "formula": "AlC₃H₉", "bonded_neighbours_Å": {"Al1": "C2 1.95, C10 1.95, C6 1.95"}, "bader_charges_e": {"Al1": 2.35, "C10": -0.75}}, {"state": "AlF(CH₃)₂", "formula": "AlC₂H₆F", "bonded_neighbours_Å": {"Al1": "F2 1.66, C3 1.94, C7 1.94"}, "bader_charges_e": {"Al1": 2.41, "F2": -0.89, "C7": -0.77}}]}, "run_times": ["r²SCAN+rVV10 relaxation in our DFT code, with the learned potential PET-MAD choosing the steps, 23 runs (141 to 150 atoms): 41 to 639 s each on 16 vCPUs (AMD EPYC, AMD EPYC 9755, Intel Xeon, Intel Xeon 6975P-C).", "r²SCAN+rVV10 single point in our DFT code, with a search for lower electronic states, 23 runs (141 to 150 atoms): 67 to 379 s each on 16 vCPUs (AMD EPYC, AMD EPYC 9755, Intel Xeon, Intel Xeon 6975P-C).", "search for low forms with the learned potential PET-MAD and D3(BJ), 8 runs (141 to 150 atoms): 1,595 to 4,819 s each on 16 vCPUs (AMD EPYC, Intel Xeon).", "search for low forms with the learned potential PET-MAD and D3(BJ) (144 atoms): 1,918 s on 32 vCPUs (AMD EPYC).", "rev-vdW-DF2 single point in our DFT code, with a search for lower electronic states, 5 runs (141 to 150 atoms): 48 to 171 s each on 16 vCPUs (AMD EPYC, AMD EPYC 9755, Intel Xeon 6975P-C).", "RPBE single point in our DFT code, with a search for lower electronic states, 5 runs (141 to 150 atoms): 33 to 164 s each on 16 vCPUs (AMD EPYC, AMD EPYC 9755, AMD EPYC 9R45).", "HSE06-D3(BJ) single point in our DFT code, with a search for lower electronic states (144 atoms): 15 s on one H200.", "ωB97M-V single point in our DFT code, with a search for lower electronic states (144 atoms): 29 s on one H200.", "HSE06-D3(BJ) single point in our DFT code, with a search for lower electronic states, 2 runs (147 to 150 atoms): 19 to 26 s each on one H100.", "ωB97M-V single point in our DFT code, with a search for lower electronic states (150 atoms): 36 s on one H100.", "search for a molecule's low forms with the learned potential OrbMol-v2, 6 runs (2 to 13 atoms): 10 to 18 s each on 8 vCPUs (AMD EPYC, Intel Xeon).", "r²SCAN+rVV10 relaxation of a molecule in our DFT code, with the learned potential OrbMol-v2 choosing the steps, 6 runs (2 to 13 atoms): 12 to 28 s each on 16 vCPUs (AMD EPYC).", "r²SCAN+rVV10 single point of a molecule in our DFT code, with a search for lower electronic states, 6 runs (2 to 13 atoms): 30 to 50 s each on 8 vCPUs (AMD EPYC).", "rev-vdW-DF2 single point of a molecule in our DFT code, with a search for lower electronic states, 6 runs (2 to 13 atoms): 16 to 33 s each on 8 vCPUs (AMD EPYC).", "RPBE single point of a molecule in our DFT code, with a search for lower electronic states, 6 runs (2 to 13 atoms): 9 to 19 s each on 8 vCPUs (AMD EPYC).", "HSE06-D3(BJ) single point of a molecule in our DFT code, with a search for lower electronic states, 6 runs (2 to 13 atoms): 19 to 41 s each on 8 vCPUs (AMD EPYC).", "ωB97M-V single point of a molecule in our DFT code, with a search for lower electronic states, 3 runs (2 to 5 atoms): 60 to 72 s each on 8 vCPUs (AMD EPYC).", "HSE06-D3(BJ) single point in our DFT code, with a search for lower electronic states, 2 runs (141 atoms): 345 to 509 s each on 16 vCPUs (AMD EPYC, Intel Xeon).", "ωB97M-V single point in our DFT code, with a search for lower electronic states, 2 runs (141 atoms): 937 to 1,202 s each on 16 vCPUs (AMD EPYC).", "a run of our DFT code that needed more memory, 3 runs (9 to 13 atoms): 31 to 50 s each on 8 vCPUs (AMD EPYC).", "ωB97M-V single point of a molecule in our DFT code, with a search for lower electronic states, 3 runs (9 to 13 atoms): 18 to 19 s each on one H200."]}